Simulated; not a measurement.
{"material": "amorphous Y₀.₉Al₀.₁O₁.₅ on InGaAs₂", "family": "amorphous insulators on silicon, germanium and other cubic channels", "design": {"channel": "InGaAs2", "host": "Y", "guest": "Al", "share": 0.1, "nitrogen": 0}, "what": "one cell of amorphous Y₀.₉Al₀.₁O₁.₅", "formula": "Al4Y36O60", "method": "Quenched from the melt with the learned potential PET-MAD, which also gave the vibrations, and relaxed with its cell in r²SCAN (our DFT code). The gap with vibrations is from one snapshot, so its difference from the gap at rest is noisy. A gap is at Γ. It passes over one filled level for every 20 anions, and up to as many empty ones that are spread over fewer than ten atoms. The optical permittivity is from r²SCAN in VASP.", "check_against_measurements": {"summary": "This method failed its check, against internal photoemission from one group on 12 channels and photoemission from seven groups on silicon. Between channels, a change in the insulator's conduction edge over the channel's valence edge was 0.68 eV off (root mean square), where 0.5 was allowed and predicting no change gives 0.70. A change of insulator was 0.69 eV off for electrons, against 0.64, and 0.87 for holes, against 0.92. Without silica, both were about twice as far off as predicting no change. Against internal photoemission, the conduction edges of insulators other than silica lay 0.5 eV too low on silicon, on average, and 0.5 eV too high on germanium. Barriers for holes were 0.7 eV too high on average, and Al₂O₃'s and HfO₂'s on silicon 0.9 to 2.3 eV too high. Nine of the alloy channels weren't compared, SiGe among them. The channel's gap, which the barrier for electrons subtracts, is unchecked, as are the density, the permittivity and the bonds.", "properties": {}}, "caveats": ["By our own rule, a cell is partly crystallised if its cations' strongest Bragg peak is over half a perfect crystal's. Glassy ones have 0.15 to 0.4 of it, and some lie between.", "The hybrid's gaps of these glasses can miss those of real films by about 2 eV either way. Silica's is 9.9 eV against a measured 8.9 (Afanas'ev and Stesmans, 2000)."], "quench_ps": 13.8, "partly_crystallised": false, "density_g_cm3": 4.813, "optical_permittivity_zz": 3.692, "gap_ev": {"r2scan": 4.178, "hse06": 5.183, "dielectric_dependent_pbe0": 6.108, "dielectric_dependent_pbe0_with_vibrations": 6.0}, "cations": {"Al": {"anions_around": 4.0, "median_bond_angstrom": 1.773}, "Y": {"anions_around": 6.028, "median_bond_angstrom": 2.287}}, "largest_force_left_ev_angstrom": 0.045, "structure_from_learned_potential": {"lattice_angstrom": [[11.417, 0.0, 0.0], [0.0, 11.417, 0.0], [0.0, 0.0, 11.417]], "sites_fractional": [["O", 0.2636, 0.073, 0.6558], ["Y", 0.952, 0.9281, 0.7551], ["Y", 0.1992, 0.6925, 0.6155], ["Y", 0.7173, 0.5173, 0.1342], ["O", 0.3682, 0.21, 0.1323], ["O", 0.3232, 0.4521, 0.2024], ["O", 0.3105, 0.9178, 0.1771], ["Y", 0.9747, 0.0474, 0.2554], ["Y", 0.3784, 0.8302, 0.8595], ["Y", 0.1747, 0.562, 0.3283], ["O", 0.9597, 0.3104, 0.5733], ["O", 0.0599, 0.8471, 0.6023], ["Y", 0.1689, 0.9434, 0.0469], ["Y", 0.4408, 0.0543, 0.1982], ["O", 0.1768, 0.3856, 0.6939], ["O", 0.6099, 0.3727, 0.2147], ["O", 0.1114, 0.1093, 0.1473], ["O", 0.8616, 0.5214, 0.2659], ["Y", 0.9267, 0.717, 0.234], ["O", 0.1109, 0.9951, 0.3914], ["Y", 0.7351, 0.2123, 0.1672], ["Al", 0.0152, 0.9554, 0.5023], ["O", 0.7878, 0.4898, 0.7707], ["O", 0.6188, 0.2243, 0.0064], ["O", 0.4504, 0.3541, 0.411], ["Y", 0.9903, 0.4523, 0.1173], ["O", 0.971, 0.0643, 0.6065], ["Y", 0.0481, 0.6686, 0.9549], ["O", 0.5369, 0.9728, 0.0515], ["Y", 0.4819, 0.5588, 0.8414], ["O", 0.5163, 0.9322, 0.7673], ["O", 0.2612, 0.5507, 0.4986], ["Y", 0.7707, 0.681, 0.828], ["O", 0.3537, 0.4703, 0.9584], ["O", 0.0721, 0.3955, 0.2952], ["O", 0.6121, 0.8392, 0.491], ["O", 0.4813, 0.4082, 0.7035], ["Y", 0.5887, 0.7925, 0.0969], ["O", 0.9068, 0.2637, 0.8111], ["O", 0.6486, 0.229, 0.7557], ["O", 0.8365, 0.3479, 0.0603], ["Y", 0.6694, 0.9255, 0.6568], ["Y", 0.9974, 0.181, 0.969], ["O", 0.8766, 0.6227, 0.0543], ["Y", 0.4768, 0.3511, 0.0695], ["O", 0.0493, 0.4892, 0.8981], ["Al", 0.2886, 0.1049, 0.8065], ["O", 0.614, 0.4773, 0.9635], ["O", 0.3771, 0.0417, 0.3948], ["Al", 0.3332, 0.1174, 0.5225], ["O", 0.0481, 0.6929, 0.3883], ["O", 0.0042, 0.868, 0.1414], ["Y", 0.5886, 0.0677, 0.8943], ["O", 0.107, 0.6107, 0.1401], ["O", 0.7586, 0.8405, 0.203], ["O", 0.4579, 0.1933, 0.5852], ["O", 0.6172, 0.095, 0.2825], ["O", 0.5751, 0.6249, 0.1931], ["O", 0.8939, 0.9008, 0.4171], ["Y", 0.2636, 0.8742, 0.3569], ["O", 0.8573, 0.0857, 0.0884], ["O", 0.2353, 0.2355, 0.4896], ["O", 0.8479, 0.5335, 0.5329], ["O", 0.3188, 0.8046, 0.5206], ["O", 0.7748, 0.0202, 0.7951], ["Y", 0.2084, 0.2742, 0.2159], ["Y", 0.3098, 0.6318, 0.0926], ["Y", 0.9718, 0.4524, 0.71], ["Y", 0.4834, 0.7254, 0.5736], ["O", 0.1621, 0.1915, 0.8372], ["Y", 0.7406, 0.343, 0.8905], ["Y", 0.8523, 0.9054, 0.0202], ["O", 0.0287, 0.6295, 0.6813], ["Y", 0.3359, 0.3908, 0.5584], ["O", 0.8686, 0.2039, 0.3114], ["Y", 0.5821, 0.2199, 0.4334], ["O", 0.0159, 0.9987, 0.9226], ["O", 0.6058, 0.6528, 0.72], ["Y", 0.7093, 0.9432, 0.3725], ["Y", 0.4722, 0.5216, 0.3189], ["O", 0.7001, 0.0693, 0.5301], ["Y", 0.2032, 0.377, 0.8859], ["O", 0.1169, 0.3213, 0.0532], ["O", 0.3527, 0.6816, 0.7354], ["O", 0.9278, 0.7868, 0.8801], ["O", 0.3226, 0.682, 0.2784], ["O", 0.2878, 0.9892, 0.9025], ["O", 0.8142, 0.7999, 0.6743], ["Y", 0.9212, 0.7079, 0.5411], ["O", 0.4202, 0.1868, 0.8304], ["O", 0.2149, 0.7612, 0.9685], ["O", 0.6995, 0.8024, 0.9521], ["Y", 0.8118, 0.1875, 0.6415], ["Y", 0.1113, 0.2086, 0.6364], ["Al", 0.5027, 0.2553, 0.7196], ["O", 0.4553, 0.7051, 0.9793], ["Y", 0.8937, 0.379, 0.4047], ["O", 0.7189, 0.3227, 0.514], ["O", 0.5419, 0.5731, 0.488], ["Y", 0.6726, 0.4923, 0.6009]]}, "structure_after_r2scan": {"lattice_angstrom": [[11.3, 0.14, 0.023], [0.14, 11.623, -0.19], [0.023, -0.19, 11.218]], "sites_fractional": [["O", 0.2669, 0.0721, 0.6456], ["Y", 0.95, 0.9291, 0.7609], ["Y", 0.2053, 0.6959, 0.6227], ["Y", 0.7166, 0.5172, 0.1322], ["O", 0.3717, 0.2138, 0.1396], ["O", 0.3232, 0.4568, 0.2062], ["O", 0.3184, 0.9063, 0.1702], ["Y", 0.9767, 0.0484, 0.2592], ["Y", 0.3912, 0.833, 0.8748], ["Y", 0.171, 0.5627, 0.3273], ["O", 0.9645, 0.3115, 0.5637], ["O", 0.0586, 0.8434, 0.605], ["Y", 0.1651, 0.9387, 0.046], ["Y", 0.4377, 0.0526, 0.1911], ["O", 0.1754, 0.3749, 0.6933], ["O", 0.6166, 0.3748, 0.22], ["O", 0.1181, 0.1072, 0.1548], ["O", 0.8631, 0.5282, 0.2601], ["Y", 0.9282, 0.7207, 0.2268], ["O", 0.1142, 0.9873, 0.3953], ["Y", 0.737, 0.2155, 0.1667], ["Al", 0.0145, 0.9487, 0.5032], ["O", 0.7881, 0.4818, 0.7733], ["O", 0.6165, 0.2218, 0.0071], ["O", 0.454, 0.3716, 0.4145], ["Y", 0.9921, 0.4556, 0.1054], ["O", 0.9667, 0.0611, 0.608], ["Y", 0.0501, 0.6641, 0.9353], ["O", 0.5287, 0.9637, 0.0382], ["Y", 0.48, 0.5557, 0.8451], ["O", 0.5175, 0.9196, 0.7536], ["O", 0.2518, 0.5477, 0.5029], ["Y", 0.7743, 0.6784, 0.8325], ["O", 0.3491, 0.4703, 0.9601], ["O", 0.0713, 0.4011, 0.2932], ["O", 0.616, 0.8518, 0.494], ["O", 0.481, 0.4047, 0.703], ["Y", 0.583, 0.7899, 0.1072], ["O", 0.9075, 0.2567, 0.8028], ["O", 0.6483, 0.218, 0.7496], ["O", 0.8411, 0.3415, 0.056], ["Y", 0.6781, 0.9427, 0.6551], ["Y", 0.9961, 0.1803, 0.9689], ["O", 0.8737, 0.614, 0.0372], ["Y", 0.4735, 0.3566, 0.0801], ["O", 0.0532, 0.479, 0.8999], ["Al", 0.2879, 0.0993, 0.8008], ["O", 0.608, 0.4667, 0.9673], ["O", 0.381, 0.0338, 0.3876], ["Al", 0.3357, 0.117, 0.5133], ["O", 0.039, 0.6915, 0.3871], ["O", 0.0006, 0.8745, 0.1438], ["Y", 0.5827, 0.0701, 0.8941], ["O", 0.102, 0.6151, 0.1356], ["O", 0.7545, 0.8425, 0.201], ["O", 0.4566, 0.1985, 0.574], ["O", 0.6147, 0.0993, 0.2739], ["O", 0.5762, 0.6263, 0.2001], ["O", 0.8918, 0.9031, 0.416], ["Y", 0.2719, 0.8713, 0.3567], ["O", 0.8609, 0.0863, 0.0944], ["O", 0.2352, 0.2316, 0.4752], ["O", 0.8547, 0.5336, 0.5411], ["O", 0.323, 0.7974, 0.5219], ["O", 0.767, 0.0053, 0.8293], ["Y", 0.2051, 0.2718, 0.2227], ["Y", 0.3038, 0.6321, 0.0918], ["Y", 0.9747, 0.4514, 0.7088], ["Y", 0.4939, 0.7458, 0.5933], ["O", 0.1589, 0.1848, 0.8319], ["Y", 0.7386, 0.3362, 0.8866], ["Y", 0.8401, 0.9107, 0.0199], ["O", 0.0303, 0.6324, 0.7027], ["Y", 0.3286, 0.3874, 0.5579], ["O", 0.8684, 0.2088, 0.3164], ["Y", 0.5833, 0.234, 0.4228], ["O", 0.0193, 0.9998, 0.9238], ["O", 0.6081, 0.6452, 0.7309], ["Y", 0.7076, 0.9504, 0.3699], ["Y", 0.4676, 0.5391, 0.3298], ["O", 0.7018, 0.0801, 0.5238], ["Y", 0.2079, 0.3647, 0.8867], ["O", 0.1185, 0.3141, 0.0533], ["O", 0.3583, 0.6887, 0.7423], ["O", 0.9269, 0.792, 0.8853], ["O", 0.318, 0.6822, 0.2821], ["O", 0.2899, 0.9899, 0.9008], ["O", 0.8106, 0.8036, 0.6759], ["Y", 0.922, 0.7061, 0.5473], ["O", 0.4154, 0.1867, 0.8236], ["O", 0.2124, 0.7603, 0.9632], ["O", 0.6943, 0.7885, 0.9609], ["Y", 0.8155, 0.2004, 0.6235], ["Y", 0.1093, 0.202, 0.6313], ["Al", 0.5017, 0.2538, 0.7147], ["O", 0.4545, 0.6979, 0.9883], ["Y", 0.8954, 0.3871, 0.3981], ["O", 0.7194, 0.3312, 0.5101], ["O", 0.5489, 0.5939, 0.4937], ["Y", 0.6706, 0.4981, 0.6024]]}, "run_times": ["r²SCAN and HSE06 on the channel's crystal in our DFT code (8 atoms): 279 s on 16 vCPUs (AMD EPYC).", "melt, quench and vibrations of the glass with PET-MAD, 6 runs (100 atoms): 1,407 to 1,757 s each on 4 vCPUs (AMD EPYC).", "r²SCAN relaxation of the glass in our DFT code, 6 runs (100 atoms): 154 to 314 s each on 16 vCPUs (AMD EPYC).", "levels of the glass in our DFT code, once with HSE06 and twice with dielectric-dependent PBE0, 6 runs (100 atoms): 286 to 358 s each on 16 vCPUs (AMD EPYC, Intel Xeon).", "melt and quench of the insulator on the channel with PET-MAD, 10 runs (240 atoms): 413 to 1,044 s each on 16 vCPUs (Intel Xeon).", "r²SCAN relaxation of the stack in our DFT code, 10 runs (240 atoms): 258 to 469 s each on 16 vCPUs (AMD EPYC, Intel Xeon)."]}